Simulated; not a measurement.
{"formula": "YbAl2Ge2", "space_group": "P-3m1", "property": "band gap", "method": {"name": "HSE06, without phonons or spin–orbit coupling", "program": "dft", "known_error": "In our tests HSE06 closed several narrow gaps, of up to 0.3 eV, and an optical one of 0.75 eV. A zero can also be false where the real crystal has a lower symmetry."}, "notes": ["The remaining notes are on the crystal's structure and ground state.", "r²SCAN binds trivalent Yb too weakly, by about 0.6 eV for each Yb atom beyond its usual error, and divalent YbCl₂ by 0.4, in our tests against measurement. It also puts Yb's filled 4f levels too high, which narrows the gap of a compound of divalent Yb or closes it."], "caution": "The crystal's structure or ground state is in some doubt; see the notes after the results.", "structure": {"cell": {"a": 4.179, "c": 6.878}, "sites": [["Yb", "1a", 0, 0, 0], ["Al", "2d", "1/3", "2/3", 0.3661], ["Ge", "2d", "1/3", "2/3", 0.7446]], "relaxed_in": "r²SCAN", "starting_structure": "a measured one from the Crystallography Open Database"}, "values": {"band_gap_eV": 0.0, "band_gap_with_spin_orbit_eV": null}, "ground_state": {"method": "r²SCAN", "program": "dft", "energy_above_hull_meV_per_atom": 0, "band_gap_eV": 0.0, "band_gap_with_spin_orbit_eV": 0.0, "magnetic_order": "none"}, "notes_on_the_results": {"notes": ["HSE06 with spin–orbit coupling wasn't run, since so plain a metal would have no gap with it either.", "The remaining notes are on the crystal's structure and ground state.", "Spin–orbit coupling takes the ground state's density of states at the Fermi level from 0.36 to 1.95 per eV per atom. So large a change may come from a sharp peak, and is then unreliable."]}, "run_times": {"this_property": ["HSE06 single point with band energies (5 atoms, 196 k-points, bands at 5 k-points): 32 s on 16 vCPUs (AMD EPYC)."]}}